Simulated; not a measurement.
{"formula": "ZnGa2TeSe3", "space_group": "P1", "property": "refractive index and optical absorption", "method": {"name": "r²SCAN+rVV10 by independent particles, moved to HSE06's gap, without excitons, local fields, phonons or spin–orbit coupling", "program": "dft", "known_error": "In our tests on 54 crystals with direct gaps over 1.2 eV, it missed the refractive index measured below the gap by 3% on average, while Abbe numbers were about a quarter too high, and absorption near the edge was often only half the measured."}, "notes": ["If p, d or f levels of Te form a band edge, spin–orbit coupling mixes them, which can shrink the spread between polarisations.", "The onsets share the error of HSE06's gap. In our tests on 150 semiconductors to which it gave 1 to 4 eV, HSE06 missed the measured gap by 0.3 eV on average, and was up to about 1 eV too narrow in ionic ones.", "The remaining notes are on the crystal's structure and ground state.", "The gap in r²SCAN+rVV10 is typically 20 to 30% too narrow, by our tests.", "With spin–orbit coupling a gap in r²SCAN+rVV10 is usually too narrow, so it needn't be nearer the real one than the gap without."], "caution": "Some of these results are doubtful; see the notes after them.", "values": {"refractive_index_at_long_wavelengths": 2.7, "electronic_permittivity": 7.32, "refractive_index_at_589_nm": 2.99, "refractive_index_at_589_nm_by_polarisation": {"at 38° from a": 2.95, "at 30° from b": 2.96, "at 15° from c": 3.05}, "birefringence_at_long_wavelengths": 0.039, "birefringence_at_589_nm": 0.1, "abbe_number": null, "onset_of_direct_absorption_at_1_per_μm_eV": 2.37, "onset_above_band_gap_eV": 0.17, "onset_of_direct_absorption_at_10_per_μm_eV": 3.08, "direct_absorption_at_589_nm_per_μm": 0, "efficiency_of_an_ideal_solar_cell_0.5_μm_thick_by_direct_absorption_percent": 15.0}, "structure": {"cell": {"a": 5.637, "b": 5.667, "c": 6.764, "alpha": 113.46, "beta": 113.7, "gamma": 91.03}, "sites": [["Zn", "1a", 0, 0, 0], ["Ga", "1a", 0.5183, 0.486, 0.0026], ["Ga", "1a", 0.7764, 0.2599, 0.5149], ["Te", "1a", 0.3804, 0.8599, 0.284], ["Se", "1a", 0.1441, 0.1124, 0.7433], ["Se", "1a", 0.6214, 0.6186, 0.7418], ["Se", "1a", 0.9036, 0.3896, 0.2647]], "relaxed_in": "r²SCAN+rVV10", "starting_structure": "a calculated one from the Open Quantum Materials Database"}, "ground_state": {"method": "r²SCAN+rVV10", "program": "dft", "energy_above_hull_meV_per_atom": 13, "magnetic_order": "none"}, "notes_on_the_results": {"notes": ["Every transition is moved up by 0.46 eV, which makes the least direct gap 2.19 eV, as in HSE06. That is also its band gap.", "The transition across r²SCAN+rVV10's least direct gap, at Γ, is allowed: its Kane energy 2|p|²/m is 3.35 eV, as a mean over polarisations.", "Some polarisation reaches 1 per μm at 2.22 eV, and at 2.51 eV all of them do, a spread of 0.29 eV. The first polarisation lies at 24° from c and the last at 59° from b, 86° apart.", "Up to 9 eV, the mean ε₂, smoothed, has a peak of 13 at 5.7 eV.", "The mean index rises by 0.2895 from 656 to 486 nm, for an Abbe number of 6.9, which doesn't count, since the crystal absorbs at or near those wavelengths.", "Sunlight (AM1.5G) offers 10.7 mA/cm² above the band gap of 2.19 eV, of which a film 500 nm thick on a mirror, with no reflection at its front, absorbs 8.6. With only the radiative loss of a perfect absorber with that gap, a film's efficiency would be 15.0%.", "Spin–orbit coupling, which is left out, narrows the least direct gap by 0.13 eV, and may move the onsets by as much. The absorption at 589 nm could then be much stronger."]}, "run_times": {"this_property": ["HSE06 single point with band energies (7 atoms, 4×4×4 k-mesh, bands at 1 k-point): 36 s on 16 vCPUs (AMD EPYC).", "r²SCAN+rVV10 single point with independent-particle optics, 2 runs (7 atoms, 100 k-points): 52 s (1 k-point for the optics, 13 empty bands) and 12 min (33 empty bands) on 4 vCPUs (AMD EPYC).", "Together these used 60 vCPU-minutes."]}}